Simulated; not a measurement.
{"formula": "CuMoTeO6", "space_group": "P-42_1m", "property": "magnetic ground state among collinear orders", "method": {"name": "r²SCAN+U+rVV10 (U = 3 eV on Cu and 2.7 eV on Mo)", "program": "dft", "known_error": "It can choose the wrong order, or give one to a crystal that really has none, and on three antiferromagnets of divalent Cu in our tests, r²SCAN with a U made the strongest coupling 1.3 to 1.9 times the measured one. Its competing phases and elements may have used any of our builds. Put on one zero, their energies agreed within 0.13 meV per atom in nine of ten, but about one magnetic run in fifty ended in another state."}, "notes": ["The moments are spins alone, and a site's is that within a sphere whose radius is about 0.4 of its atom's shortest bond.", "A label such as O3 counts that element's sites, in the structure's order.", "The values with spin–orbit coupling rest on a further run, with no atom moved and the spins started along c. All the others leave it out.", "In our tests on ten oxides and oxychlorides of divalent Cu, the gap in r²SCAN with a U missed measured ones by 0.4 eV on average, and was from 1.0 too narrow to 0.4 too wide."], "caution": "Some of these results are doubtful; see the notes after them.", "values": {"magnetic_order": "ferromagnetic", "kind_of_order_is_decided_in_this_method": false, "net_moment_μB_per_formula_unit": 1.0, "magnetisation_T": 0.1, "site_moments_μB": {"Cu": 0.76, "O3": 0.08}, "with_spin_orbit": {"sizes_of_spin_moments_μB": {"Cu": 0.76}, "net_spin_moment_μB_per_formula_unit": 1.0}, "without_it_on_the_same_k_points": {"sizes_of_spin_moments_μB": {"Cu": 0.76}, "net_spin_moment_μB_per_formula_unit": 1.0}, "list_of_orders": [{"order": "spins opposed in none of the Cu–Cu pairs at 3.63 Å, none at 5.14 Å and all at 8.76 Å", "energy_meV_per_magnetic_atom": 0.0}, {"order": "parallel spins", "energy_meV_per_magnetic_atom": 0}, {"order": "spins opposed in 1/4 of the Cu–Cu pairs at 3.63 Å, half at 5.14 Å and none at 8.76 Å", "energy_meV_per_magnetic_atom": 1.3}, {"order": "spins opposed in half of the Cu–Cu pairs at 3.63 Å, all at 5.14 Å and all at 8.76 Å", "energy_meV_per_magnetic_atom": 2.4}, {"order": "spins opposed in all of the Cu–Cu pairs at 3.63 Å, none at 5.14 Å and all at 8.76 Å", "energy_meV_per_magnetic_atom": 8.7}]}, "structure": {"cell": {"a": 5.136, "c": 8.761}, "sites": [["Cu", "2a", 0, 0, 0], ["Mo", "2c", 0, 0.5, 0.3161], ["Te", "2c", 0, 0.5, 0.7578], ["O", "4e", 0.1907, 0.6907, 0.4313], ["O", "4e", 0.2824, 0.7824, 0.7923], ["O", "4e", 0.3033, 0.8033, 0.0959]], "relaxed_in": "r²SCAN+U+rVV10 (U = 3 eV on Cu and 2.7 eV on Mo)", "starting_structure": "a calculated one from the Open Quantum Materials Database"}, "ground_state": {"method": "r²SCAN+U+rVV10", "program": "dft", "energy_above_hull_meV_per_atom": 58}, "notes_on_the_results": {"notes": ["By their coarse meshes of k-points, the list's energies can be several meV off.", "The magnetic order is undecided, since the lowest states are too close to rank with confidence. One of them has opposed spins and no net moment, and the values are for another.", "This is the lowest state found from ten collinear starts. The list's distances and energies, per Cu, are from rougher runs with fewer k-points, on the structure relaxed from parallel spins. With the full k-points, and relaxed only where that promised a gain, the best other state lies within 0.1 meV per Cu of it. In the rougher runs, an opposed order at +2.4 meV per Cu has a gap in r²SCAN+U+rVV10 that is 0.13 eV wider than parallel spins'. The list leaves out further states, from +2.5 up.", "The electrons with a U may settle in several states, and this is the lowest that a search found in this cell."]}}